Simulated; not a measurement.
{"formula": "Li2O2", "space_group": "P-6m2", "property": "phonon spectrum", "method": {"name": "harmonic phonons by finite displacements in r²SCAN", "program": "The DFT code for the forces and phonopy 4.13 for the interpolation, with our own scripts for the force constants and sums", "known_error": "In our tests of r²SCAN on insulators without moments, the highest optical frequency at Γ, without any longitudinal shift, was typically 1.3% from the measured one (91 crystals) and the entropy at 298 K 1.2% (62), with nine in ten within about 6 and 4%, but one soft polar mode was 30% too low."}, "notes": ["The force constants are from frozen waves at 12 distinct wavevectors, on a superlattice that is at least 12 Å across.", "The LO–TO splitting is from Born charges and ε∞ found by perturbation theory with r²SCAN.", "The sums over the modes are given whether or not the crystal survives to each temperature, and leave out anharmonicity and thermal expansion.", "An instability between the calculated wavevectors could be missed, as could a weak one to a uniform strain.", "The Debye temperature is that of a Debye spectrum with the same mean frequency, and can lie far from the usual one, which rests on the sound waves.", "The dispersion's lines are in the reciprocal axes of the conventional cell, and run from Γ up to the wave that doubles the primitive cell. A point with * is interpolated, which is least sure for the lowest branches, and can make a real mode imaginary. At ζ = 0 the longitudinal modes have their shift for that direction.", "The remaining notes are on the crystal's structure and ground state.", "The gap in r²SCAN is typically 20 to 30% too narrow, by our tests."], "caution": "The crystal's structure or ground state is in some doubt; see the notes after the results.", "structure": {"cell": {"a": 3.096, "c": 3.94}, "sites": [["Li", "1a", 0, 0, 0], ["Li", "1d", "1/3", "2/3", 0.5], ["O", "2i", "2/3", "1/3", 0.1934]], "relaxed_in": "r²SCAN", "starting_structure": "a calculated one from the Alexandria database"}, "values": {"has_imaginary_modes": false, "highest_frequency_cm-1": 843, "optical_frequencies_at_gamma_cm-1": [251, 251, 258, 285, 285, 529, 535, 535, 841], "frequencies_at_zone_boundary_cm-1": {"A": [71, 71, 214, 214, 311, 341, 341, 504, 517, 533, 533, 842], "M": [104, 197, 270, 284, 306, 377, 409, 425, 435, 540, 636, 839], "L": [186, 246, 267, 275, 320, 367, 403, 440, 506, 532, 597, 838]}, "dispersion_cm-1": {"(ζ, 0, 0)": {"ζ = 0": [0, 0, 0, 251, 251, 258, 285, 379, 529, 535, 715, 841], "ζ = 1/8*": [38, 75, 138, 243, 260, 284, 297, 384, 516, 537, 706, 840], "ζ = 1/4": [76, 137, 246, 259, 280, 287, 358, 395, 482, 537, 684, 840], "ζ = 3/8*": [98, 179, 259, 288, 299, 348, 402, 409, 445, 538, 655, 839], "ζ = 1/2": [104, 197, 270, 284, 306, 377, 409, 425, 435, 540, 636, 839]}, "(ζ, ζ, 0)": {"ζ = 0": [0, 0, 0, 251, 251, 258, 285, 379, 529, 535, 715, 841], "ζ = 1/6*": [85, 188, 248, 260, 295, 305, 371, 392, 469, 544, 670, 839], "ζ = 1/4": [102, 268, 272, 296, 328, 352, 392, 402, 430, 548, 628, 838], "ζ = 1/3*": [104, 281, 321, 330, 333, 343, 391, 402, 421, 548, 607, 838], "ζ = 1/2": [104, 197, 270, 284, 306, 377, 409, 425, 435, 540, 636, 839]}, "(0, 0, ζ)": {"ζ = 0": [0, 0, 0, 251, 251, 285, 285, 496, 535, 535, 541, 841], "ζ = 1/8*": [24, 24, 111, 244, 244, 296, 296, 499, 535, 535, 537, 841], "ζ = 1/4": [46, 46, 210, 230, 230, 316, 316, 506, 528, 534, 534, 843], "ζ = 3/8*": [64, 64, 219, 219, 282, 334, 334, 509, 517, 533, 533, 843], "ζ = 1/2": [71, 71, 214, 214, 311, 341, 341, 504, 517, 533, 533, 842]}}, "density_of_states": {"bin_width_cm-1": 50, "percent_of_modes": [0, 1, 3, 6, 7, 16, 13, 12, 8, 5, 10, 2, 5, 1, 0, 0, 8]}, "mean_frequency_cm-1": 401, "mean_frequency_by_element_cm-1": {"Li": 405, "O": 397}, "debye_temperature_of_the_mean_frequency_K": 769, "widest_gap_cm-1": 123, "branch_groups": [{"branches": 11, "range_cm-1": [0, 715], "kinetic_energy_percent": {"Li": 54, "O": 46}}, {"branches": 1, "range_cm-1": [838, 843], "kinetic_energy_percent": {"O": 99}}], "zero_point_energy_meV_per_atom": 74.6, "vibrational_free_energy_meV_per_atom": {"50 K": 75, "100 K": 74, "200 K": 68, "298 K": 56, "600 K": -17, "1000 K": -167}, "vibrational_entropy_J_per_K_mol_atoms": {"50 K": 0.4, "100 K": 2.3, "200 K": 8.9, "298 K": 15.3, "600 K": 29.9, "1000 K": 41.9}, "isochoric_heat_capacity_J_per_K_mol_atoms": {"50 K": 1.1, "100 K": 5.4, "200 K": 13.8, "298 K": 18.2, "600 K": 22.8, "1000 K": 24.1}, "isochoric_specific_heat_at_298_K_J_per_g_K": 1.59, "mean_on_site_force_constant_N_per_m": {"Li": 76, "O": 195}, "rms_displacement_along_one_axis_at_298_K_Å": {"Li": 0.115, "O": 0.095}, "rms_displacement_along_one_axis_at_0_K_Å": {"Li": 0.084, "O": 0.061}, "rms_displacement_by_axis_at_298_K_Å": {"Li": {"c": 0.119, "perpendicular to c": 0.112}, "O": {"c": 0.096, "perpendicular to c": 0.094}}}, "measured": ["Measured on Li2O2 (P63/mmc): heat capacity 70.6 J/(mol K) (298 K).", "Measured on Li2O2 (hexagonal, P63/mmc): heat capacity 16.9 cal/(mol K) (298 K).", "Measured on Li2O2 (P63/mmc): highest zone-centre phonon 790 cm⁻¹ (powder, Raman).", "Measured on Li2O2 (P63/mmc): highest zone-centre phonon 788 cm⁻¹ (powder, Raman).", "Measured on Li2O2 (P63/mmc): standard entropy 13.5 cal/(mol K) (298 K).", "Measured on Li2O2 (P63/mmc): standard entropy 56.48 J/(mol K) (298 K).", "Measured on Li2O2 (P63/mmc): standard entropy 13.5 cal/(mol K), or 14.1 J/(K·mol of atoms) (298 K)."], "ground_state": {"method": "r²SCAN", "program": "dft", "energy_above_hull_meV_per_atom": 31, "magnetic_order": "none"}, "notes_on_the_results": {"notes": ["The optical frequencies at Γ are without the shift of the longitudinal modes, which takes none above the highest.", "The zone's boundary is listed only where a wave doubles the cell. The softest mode there has 84% of its kinetic energy on O and 16% on Li, and moves the atoms mostly perpendicular to c.", "The remaining notes are on the crystal's structure and ground state.", "The crystal lies 31 meV per atom above another structure of this formula, one from the Materials Project in space group P6_3/mmc."]}, "run_times": {"this_property": ["r²SCAN single point, 17 runs: from 6 s (4 atoms, 1,152 k-points) to 17 s (8 atoms, 576 k-points) on 4 vCPUs (AMD EPYC), summing to 4.0 min.", "r²SCAN single point, 35 runs (16 atoms, 288 k-points): 7 to 11 s each on 16 vCPUs (AMD EPYC), summing to 5.0 min.", "r²SCAN DFPT permittivity and Born charges with their ground state (4 atoms, 567 k-points, further k-points of its own for the field's response): 11 s on 4 vCPUs (AMD EPYC).", "phonopy, phonon spectrum and thermal properties from given force constants (4 atoms): 2 s on 4 vCPUs (AMD EPYC).", "phonopy, phonon density of states from given force constants (4 atoms): 2 s on 4 vCPUs (AMD EPYC).", "phonopy, phonon dispersion from given force constants (4 atoms): 1 s on 4 vCPUs (AMD EPYC).", "Together these used 97 vCPU-minutes."]}}